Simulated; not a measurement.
{"material": "CuAl₂ on InGaP₂(001)", "family": "metallic compounds on III–V and II–VI semiconductors", "design": {"semiconductor": "InGaP2", "face": "(001)", "contact": "CuAl2"}, "name": "CuAl₂ on InGaP₂(001)", "semiconductor": "InGaP2", "semiconductor_face": "(001)", "contact": "CuAl2", "contact_structure": "relaxed from COD 9012196", "contact_space_group": "I4/mcm", "spin": "none, so any magnetic order is left out", "terminating_element": null, "segregated_element": null, "method": "Periodic cells of alternating semiconductor and contact, each with two interfaces and its own orientation of the contact, which takes the strain. The learned potential PET-MAD chose each cell's endings and arrangement. Our DFT code then relaxed all but the semiconductor's middle in r²SCAN (PAW, 480 eV). A barrier joins r²SCAN's Fermi level to the bulk's HSE06 band edges through the electrostatic potential in that middle, with spin–orbit coupling in the valence edge. It and the interface energy are means of the cell's two interfaces. The interface energy is against the bulk semiconductor and the strained contact, whose strain energy is the learned potential's, at the chemical potentials given, which are in the middle of any range that is left free, and against the pure element for any added atoms. That with no reservoir has each cell at the potentials that favour it least, of those that the two crystals allow with the difference between the two mixed elements held as given. A relaxation has settled once its forces are under 0.12 eV/Å and the next step promises under 0.03 eV, or once they are under 0.35 eV/Å and two steps have gained under 0.03 eV.", "check_against_measurements": {"summary": "This method failed its comparison with measurements on such contacts. Against 47 published barriers of cleanly laid contacts on III–V crystals, nearly all pure metals and two on an antimony-covered face, it was 0.30 eV off (root mean square), and 0.19 eV too low on average. The difference between two contacts on one crystal was 0.22 eV off, which is worse than the 0.17 eV of predicting none, though the difference between two semiconductors under one metal did beat that. These compounds, the ordered alloys and interface energies are unchecked. So these values are this method's, and aren't known to be a real contact's.", "properties": {}}, "notes": ["every interface is clean and at 0 K; the search lets the outer 3 to 4 Å of each crystal mix, which for a reactive metal can take up most or all of the contact, as that may be only 11 Å thick", "the search is short and can miss the lowest arrangement, and the barriers have no image lowering or band bending", "the k-mesh is shifted to leave out the zone's centre, so states at a band's very edge aren't sampled; a negative barrier means that the Fermi level lies in the band, and its size is rough", "VASP supplied the band edges' small steps from the k-mesh to the true extrema, and the spin–orbit shift", "the two mixed elements' chemical potentials differ as the energies of formation of InP and GaP do, or as nearly as the contact allows", "InGaP₂ is an ordered crystal, which stands for the alloy with equal parts"], "caution": "Some of these results are doubtful; see the notes after them.", "electron_barrier_eV": 0.64, "hole_barrier_eV": 1.09, "hse06_band_gap_eV": 1.73, "interface_energy_J_per_m2": 0.51, "interface_energy_with_no_reservoir_J_per_m2": 0.72, "values_are": "means over the cells", "cells_without_a_result": 0, "barrier_standard_error_eV": 0.11, "barrier_standard_error_is": "from these cells' scatter", "chemical_potentials_against_the_elements_eV": {"In": -0.35, "Ga": -0.64, "P": -0.35, "Cu": -0.24, "Al": -0.12}, "cells": [{"contact_face": "(110)", "contact_strains_percent": [0.0, -5.6], "area_angstrom2": 96.1, "formula": "Al62Cu31Ga24In24P55", "electron_barrier_eV": 0.8, "hole_barrier_eV": 0.93, "interface_energy_J_per_m2": 0.38, "rough_electron_barriers_at_the_semiconductors_upper_and_lower_faces_from_the_field_in_its_middle_eV": [0.99, 0.61], "k_mesh": [4, 2, 1], "largest_force_eV_per_angstrom": 0.09, "relaxation_settled": true, "thickest_mixed_layer_angstrom": 0.5, "contact_atoms": 93, "contact_atoms_over_3.6_angstrom_from_the_semiconductors": 72, "structure_from_the_learned_potential": {"lattice_angstrom": [[-8.004, 0.0, 0.0], [-4.002, -12.006, 0.0], [-1.982, 3.526, 38.978]], "species": ["Al", "Al", "Al", "Al", "Al", "Cu", "Cu", "Cu", "Cu", "Cu", "Cu", "Cu", "Cu", "Cu", "Al", "Cu", "Al", "Al", "Al", "Al", "P", "Al", "Al", "Al", "Al", "Al", "Al", "P", "P", "P", "P", "P", "P", "In", "In", "In", "In", "In", "In", "P", "P", "P", "P", "P", "P", "Ga", "Ga", "Ga", "Ga", "Ga", "Ga", "P", "P", "P", "P", "P", "P", "In", "In", "In", "In", "In", "In", "P", "P", "P", "P", "P", "P", "Ga", "Ga", "Ga", "Ga", "Ga", "Ga", "P", "P", "P", "P", "P", "P", "In", "In", "In", "In", "In", "In", "P", "P", "P", "P", "P", "P", "Ga", "Ga", "Ga", "Ga", "Ga", "Ga", "P", "P", "P", "P", "P", "P", "In", "In", "In", "In", "In", "In", "P", "P", "P", "P", "P", "P", "Ga", "Ga", "Ga", "Ga", "Ga", "Ga", "P", "P", "P", "P", "P", "P", "Al", "Al", "Al", "Al", "Al", "Al", "Cu", "Al", "Al", "Al", "Al", "Al", "Cu", "Cu", "Cu", "Cu", "Cu", "Cu", "Cu", "Cu", "Cu", "Cu", "Al", "Al", "Al", "Al", "Al", "Al", "Al", "Al", "Al", "Al", "Al", "Al", "Al", "Al", "Al", "Al", "Al", "Al", "Al", "Al", "Cu", "Cu", "Cu", "Cu", "Cu", "Cu", "Cu", "Cu", "Cu", "Cu", "Al", "Al", "Al", "Al", "Al", "Al", "Al", "Al", "Al", "Al", "Al", "Al", "Al", "Al", "Al"], "cartesian_positions_angstrom": [[-5.995, -6.188, -15.928], [-6.019, -1.454, -15.869], [-2.018, -3.777, -15.908], [-10.029, -8.654, -15.845], [-6.03, -10.973, -15.84], [-0.077, -0.243, -15.083], [-8.037, -4.993, -15.114], [-3.963, -0.207, -15.077], [-8.053, -7.41, -15.079], [-4.011, -7.43, -15.053], [-4.013, -4.982, -15.056], [-3.95, -2.562, -14.945], [-8.075, -2.593, -14.867], [-4.03, -9.858, -14.732], [-10.023, -11.107, -14.693], [-8.024, -9.819, -14.624], [-6.016, -8.557, -14.622], [-6.004, -3.778, -14.609], [-2.172, -6.206, -14.349], [-2.021, -1.337, -14.074], [-8.28, -6.149, -13.095], [-3.843, -3.866, -12.872], [-4.036, -11.39, -12.767], [-8.015, -11.428, -12.751], [-3.909, -8.452, -12.745], [-8.043, -3.823, -12.727], [-8.015, -8.449, -12.572], [-2.016, 0.02, -11.543], [-5.907, -3.931, -11.553], [-10.03, -11.932, -11.514], [-5.912, -8.096, -11.441], [-2.012, -3.888, -11.378], [-10.045, -8.139, -11.322], [-5.972, -5.986, -9.984], [-5.984, -1.952, -9.948], [-9.999, -6.004, -9.914], [-5.982, -10.026, -9.811], [-2.025, -1.91, -9.822], [-10.041, -10.089, -9.748], [-7.971, -5.995, -8.404], [-7.976, -1.977, -8.367], [-4.006, -5.991, -8.373], [-4.037, -1.96, -8.327], [-7.995, -10.02, -8.297], [-4.025, -10.039, -8.241], [-7.992, -7.979, -7.039], [-7.994, -4.003, -7.061], [-4.003, -7.977, -7.018], [-4.002, -4.001, -7.042], [-8.007, -12.0, -6.983], [0.001, -0.026, -6.977], [-9.994, -7.995, -5.734], [-1.991, -4.002, -5.748], [-6.003, -7.996, -5.724], [-6.003, -4.002, -5.738], [-10.004, -12.011, -5.698], [-6.004, -12.02, -5.701], [-10.005, -10.005, -4.164], [-2.001, -6.003, -4.164], [-6.003, -10.005, -4.164], [-6.003, -6.003, -4.164], [-6.003, -2.001, -4.164], [-2.001, -2.001, -4.164], [-8.004, -10.005, -2.616], [-8.004, -6.003, -2.616], [-4.002, -10.005, -2.616], [-4.002, -6.003, -2.616], [-4.002, -2.001, -2.616], [-8.004, -2.001, -2.616], [-8.004, -8.004, -1.308], [-8.004, -4.002, -1.308], [-4.002, -8.004, -1.308], [-4.002, -4.002, -1.308], [-8.004, -12.006, -1.308], [0.0, 0.0, -1.308], [-10.005, -8.004, 0.0], [-2.001, -4.002, 0.0], [-6.003, -8.004, 0.0], [-6.003, -4.002, 0.0], [-10.005, -12.006, 0.0], [-6.003, -12.006, 0.0], [-10.005, -10.005, 1.549], [-2.001, -6.003, 1.549], [-6.003, -10.005, 1.549], [-6.003, -6.003, 1.549], [-6.003, -2.001, 1.549], [-2.001, -2.001, 1.549], [-8.004, -10.005, 3.098], [-8.004, -6.003, 3.098], [-4.002, -10.005, 3.098], [-4.002, -6.003, 3.098], [-4.002, -2.001, 3.098], [-8.004, -2.001, 3.098], [-8.004, -8.004, 4.406], [-8.004, -4.002, 4.406], [-4.002, -8.004, 4.406], [-4.002, -4.002, 4.406], [-8.004, -12.006, 4.406], [0.0, 0.0, 4.406], [-10.0, -7.999, 5.717], [-2.0, -4.005, 5.707], [-6.007, -7.999, 5.717], [-6.003, -4.005, 5.707], [-10.0, -12.019, 5.716], [-6.007, -12.02, 5.716], [-6.016, -10.009, 7.255], [-9.996, -10.008, 7.256], [-2.017, -2.016, 7.269], [-5.991, -2.015, 7.269], [-9.992, -5.993, 7.269], [-6.02, -5.993, 7.269], [-4.005, -6.006, 8.795], [-4.005, -10.027, 8.784], [-8.006, -2.018, 8.8], [-8.006, -9.997, 8.826], [-4.004, -2.026, 8.849], [-8.006, -5.974, 8.857], [-4.003, -8.02, 10.064], [-8.006, -0.022, 10.089], [-8.006, -12.004, 10.132], [-8.006, -7.991, 10.14], [-4.003, -4.048, 10.149], [-8.006, -3.957, 10.174], [-5.958, -8.02, 11.425], [-10.052, -8.021, 11.426], [-1.97, -0.041, 11.43], [-6.037, -0.039, 11.429], [-2.013, -4.012, 11.532], [-5.994, -4.012, 11.528], [-6.059, -10.035, 12.751], [-9.951, -10.035, 12.753], [-6.009, -6.052, 12.832], [-9.999, -6.054, 12.831], [-2.376, -1.996, 12.848], [-5.639, -1.995, 12.848], [-8.004, -9.882, 14.126], [-4.003, -0.358, 14.262], [-8.007, -7.359, 14.267], [-4.005, -9.887, 14.545], [-4.004, -5.206, 14.515], [-8.006, -2.568, 14.593], [-6.002, -3.87, 15.126], [-2.007, -3.868, 15.129], [-6.085, -8.688, 15.234], [-9.927, -8.689, 15.236], [-9.932, -11.061, 15.242], [-6.08, -11.061, 15.245], [-2.019, -1.459, 15.256], [-5.99, -1.458, 15.256], [-9.982, -6.285, 15.277], [-6.031, -6.286, 15.281], [-4.003, -7.563, 16.019], [-4.004, -2.742, 16.003], [-8.005, -5.009, 16.024], [-8.005, -0.187, 16.017], [-8.003, -9.847, 16.484], [-5.327, -9.874, 17.423], [-9.335, -7.46, 17.429], [-5.332, -5.072, 17.38], [-1.34, -2.681, 17.373], [-5.332, -0.278, 17.415], [-2.662, -0.278, 17.421], [-10.674, -9.874, 17.424], [-6.661, -7.462, 17.436], [-2.663, -5.07, 17.383], [-6.659, -2.682, 17.37], [-8.0, -0.267, 18.698], [-7.999, -9.877, 19.079], [-4.0, -7.452, 18.714], [-8.003, -5.105, 18.736], [-4.0, -2.674, 18.718], [-5.967, -11.094, 19.625], [-10.042, -8.66, 19.618], [-5.991, -6.269, 19.636], [-1.996, -3.877, 19.57], [-6.017, -1.481, 19.558], [-1.985, -1.483, 19.571], [-10.033, -11.091, 19.628], [-5.964, -8.661, 19.622], [-10.018, -6.267, 19.623], [-6.009, -3.878, 19.556], [-3.999, -0.319, 20.392], [-3.998, -9.88, 20.443], [-8.005, -7.457, 20.443], [-4.002, -5.035, 20.44], [-8.0, -2.687, 20.386], [-1.324, -0.293, 21.771], [-9.324, -9.877, 21.782], [-5.354, -7.474, 21.808], [-9.349, -5.065, 21.786], [-5.363, -2.679, 21.75], [-2.7, -2.678, 21.735], [-6.641, -0.263, 21.774], [-6.642, -9.913, 21.789], [-2.637, -7.458, 21.805], [-6.66, -5.081, 21.782]]}, "structure_relaxed_in_r2scan": {"lattice_angstrom": [[-8.004, 0.0, 0.0], [-4.002, -12.006, 0.0], [-1.969, 3.523, 39.05]], "species": ["Al", "Al", "Al", "Al", "Al", "Cu", "Cu", "Cu", "Cu", "Cu", "Cu", "Cu", "Cu", "Cu", "Al", "Cu", "Al", "Al", "Al", "Al", "P", "Al", "Al", "Al", "Al", "Al", "Al", "P", "P", "P", "P", "P", "P", "In", "In", "In", "In", "In", "In", "P", "P", "P", "P", "P", "P", "Ga", "Ga", "Ga", "Ga", "Ga", "Ga", "P", "P", "P", "P", "P", "P", "In", "In", "In", "In", "In", "In", "P", "P", "P", "P", "P", "P", "Ga", "Ga", "Ga", "Ga", "Ga", "Ga", "P", "P", "P", "P", "P", "P", "In", "In", "In", "In", "In", "In", "P", "P", "P", "P", "P", "P", "Ga", "Ga", "Ga", "Ga", "Ga", "Ga", "P", "P", "P", "P", "P", "P", "In", "In", "In", "In", "In", "In", "P", "P", "P", "P", "P", "P", "Ga", "Ga", "Ga", "Ga", "Ga", "Ga", "P", "P", "P", "P", "P", "P", "Al", "Al", "Al", "Al", "Al", "Al", "Cu", "Al", "Al", "Al", "Al", "Al", "Cu", "Cu", "Cu", "Cu", "Cu", "Cu", "Cu", "Cu", "Cu", "Cu", "Al", "Al", "Al", "Al", "Al", "Al", "Al", "Al", "Al", "Al", "Al", "Al", "Al", "Al", "Al", "Al", "Al", "Al", "Al", "Al", "Cu", "Cu", "Cu", "Cu", "Cu", "Cu", "Cu", "Cu", "Cu", "Cu", "Al", "Al", "Al", "Al", "Al", "Al", "Al", "Al", "Al", "Al", "Al", "Al", "Al", "Al", "Al"], "cartesian_positions_angstrom": [[-5.995, -6.202, -15.96], [-6.028, -1.452, -15.887], [-2.027, -3.784, -15.938], [-10.028, -8.643, -15.845], [-6.026, -10.994, -15.86], [-0.076, -0.26, -15.105], [-8.038, -5.007, -15.153], [-3.972, -0.223, -15.101], [-8.049, -7.41, -15.086], [-4.008, -7.431, -15.061], [-4.017, -4.994, -15.069], [-3.969, -2.582, -14.982], [-8.07, -2.619, -14.906], [-4.03, -9.867, -14.741], [-10.024, -11.098, -14.68], [-8.02, -9.83, -14.642], [-6.015, -8.575, -14.64], [-6.006, -3.792, -14.603], [-2.17, -6.21, -14.322], [-2.027, -1.383, -14.155], [-8.259, -6.129, -13.108], [-3.832, -3.836, -12.877], [-4.061, -11.448, -12.783], [-7.999, -11.513, -12.772], [-3.898, -8.406, -12.764], [-8.048, -3.815, -12.732], [-7.992, -8.426, -12.599], [-2.02, 0.081, -11.488], [-5.902, -3.934, -11.56], [-10.031, -11.958, -11.529], [-5.898, -8.082, -11.445], [-2.008, -3.89, -11.38], [-10.022, -8.147, -11.34], [-5.978, -5.98, -9.995], [-5.981, -1.963, -9.951], [-10.005, -6.014, -9.93], [-5.983, -9.982, -9.792], [-2.027, -1.899, -9.841], [-10.041, -10.103, -9.776], [-7.976, -5.998, -8.404], [-7.98, -1.979, -8.366], [-4.008, -5.994, -8.375], [-4.032, -1.963, -8.326], [-8.006, -10.016, -8.289], [-4.013, -10.033, -8.241], [-7.999, -7.978, -7.039], [-7.998, -4.005, -7.065], [-4.001, -7.976, -7.019], [-4.001, -4.002, -7.044], [-8.007, -12.002, -6.985], [0.002, -0.03, -6.982], [-9.998, -7.993, -5.724], [-1.993, -4.0, -5.74], [-6.005, -7.996, -5.72], [-6.004, -4.001, -5.735], [-10.005, -12.008, -5.695], [-6.004, -12.017, -5.699], [-10.005, -10.005, -4.164], [-2.001, -6.003, -4.164], [-6.003, -10.005, -4.164], [-6.003, -6.003, -4.164], [-6.003, -2.001, -4.164], [-2.001, -2.001, -4.164], [-8.004, -10.005, -2.616], [-8.004, -6.003, -2.616], [-4.002, -10.005, -2.616], [-4.002, -6.003, -2.616], [-4.002, -2.001, -2.616], [-8.004, -2.001, -2.616], [-8.004, -8.004, -1.308], [-8.004, -4.002, -1.308], [-4.002, -8.004, -1.308], [-4.002, -4.002, -1.308], [-8.004, -12.006, -1.308], [0.0, 0.0, -1.308], [-10.005, -8.004, 0.0], [-2.001, -4.002, 0.0], [-6.003, -8.004, 0.0], [-6.003, -4.002, 0.0], [-10.005, -12.006, 0.0], [-6.003, -12.006, 0.0], [-10.005, -10.005, 1.549], [-2.001, -6.003, 1.549], [-6.003, -10.005, 1.549], [-6.003, -6.003, 1.549], [-6.003, -2.001, 1.549], [-2.001, -2.001, 1.549], [-8.004, -10.005, 3.098], [-8.004, -6.003, 3.098], [-4.002, -10.005, 3.098], [-4.002, -6.003, 3.098], [-4.002, -2.001, 3.098], [-8.004, -2.001, 3.098], [-8.004, -8.004, 4.406], [-8.004, -4.002, 4.406], [-4.002, -8.004, 4.406], [-4.002, -4.002, 4.406], [-8.004, -12.006, 4.406], [0.0, 0.0, 4.406], [-10.001, -7.996, 5.711], [-2.001, -4.001, 5.704], [-6.008, -7.996, 5.71], [-6.004, -4.001, 5.704], [-10.001, -12.01, 5.709], [-6.008, -12.01, 5.708], [-6.017, -10.004, 7.252], [-9.999, -10.004, 7.254], [-2.019, -2.007, 7.262], [-5.991, -2.007, 7.263], [-9.99, -5.992, 7.266], [-6.024, -5.992, 7.266], [-4.005, -6.001, 8.78], [-4.008, -10.017, 8.772], [-8.008, -1.998, 8.78], [-8.008, -9.986, 8.812], [-4.005, -2.011, 8.831], [-8.007, -5.963, 8.847], [-4.008, -8.012, 10.051], [-8.012, -0.009, 10.079], [-8.009, -11.989, 10.122], [-8.009, -7.984, 10.132], [-4.003, -4.035, 10.125], [-8.007, -3.938, 10.15], [-5.959, -7.992, 11.418], [-10.063, -7.999, 11.417], [-1.974, -0.014, 11.427], [-6.046, -0.015, 11.422], [-2.014, -3.987, 11.497], [-5.995, -3.982, 11.497], [-6.082, -10.003, 12.74], [-9.925, -10.011, 12.737], [-6.052, -6.014, 12.799], [-9.958, -6.021, 12.799], [-2.38, -1.976, 12.815], [-5.622, -1.971, 12.813], [-8.007, -9.889, 14.119], [-4.005, -0.366, 14.311], [-8.012, -7.374, 14.269], [-4.007, -9.886, 14.601], [-4.003, -5.185, 14.528], [-8.012, -2.618, 14.588], [-5.998, -3.878, 15.18], [-2.011, -3.882, 15.206], [-6.092, -8.699, 15.263], [-9.923, -8.698, 15.266], [-9.941, -11.072, 15.254], [-6.077, -11.072, 15.256], [-2.016, -1.475, 15.228], [-5.996, -1.475, 15.232], [-9.984, -6.295, 15.257], [-6.031, -6.295, 15.257], [-4.006, -7.529, 16.013], [-4.004, -2.712, 16.01], [-8.004, -5.057, 16.043], [-8.011, -0.225, 16.016], [-8.011, -9.905, 16.465], [-5.321, -9.884, 17.436], [-9.332, -7.471, 17.448], [-5.332, -5.094, 17.402], [-1.327, -2.678, 17.394], [-5.318, -0.301, 17.42], [-2.666, -0.292, 17.428], [-10.668, -9.884, 17.457], [-6.675, -7.461, 17.452], [-2.686, -5.094, 17.413], [-6.673, -2.676, 17.396], [-7.994, -0.266, 18.693], [-8.004, -9.879, 19.061], [-3.998, -7.445, 18.696], [-7.997, -5.099, 18.729], [-3.991, -2.698, 18.711], [-5.965, -11.091, 19.64], [-10.045, -8.667, 19.646], [-5.983, -6.277, 19.681], [-1.987, -3.883, 19.586], [-6.0, -1.49, 19.568], [-1.98, -1.484, 19.581], [-10.032, -11.102, 19.663], [-5.958, -8.672, 19.636], [-10.009, -6.277, 19.655], [-6.002, -3.888, 19.582], [-3.994, -0.306, 20.441], [-3.996, -9.901, 20.502], [-8.001, -7.487, 20.498], [-3.991, -5.024, 20.5], [-7.994, -2.693, 20.437], [-1.302, -0.3, 21.788], [-9.327, -9.904, 21.811], [-5.343, -7.494, 21.845], [-9.338, -5.066, 21.825], [-5.333, -2.695, 21.787], [-2.689, -2.681, 21.749], [-6.644, -0.296, 21.804], [-6.664, -9.924, 21.817], [-2.659, -7.475, 21.842], [-6.674, -5.071, 21.825]]}}, {"contact_face": "(110)", "contact_strains_percent": [-1.2, -4.4], "area_angstrom2": 96.1, "formula": "Al62Cu30Ga24In24P54", "electron_barrier_eV": 0.73, "hole_barrier_eV": 1.0, "interface_energy_J_per_m2": 0.52, "k_mesh": [4, 2, 1], "largest_force_eV_per_angstrom": 0.044, "relaxation_settled": true, "thickest_mixed_layer_angstrom": 0.0, "contact_atoms": 92, "contact_atoms_over_3.6_angstrom_from_the_semiconductors": 70, "structure_from_the_learned_potential": {"lattice_angstrom": [[-8.004, 0.0, 0.0], [-4.002, -12.006, 0.0], [-4.052, -4.882, 38.516]], "species": ["Al", "Al", "Al", "Al", "Al", "Cu", "Cu", "Cu", "Cu", "Cu", "Cu", "Cu", "Cu", "Cu", "Cu", "Al", "Al", "Al", "Al", "Al", "Al", "Al", "Al", "Al", "Al", "Al", "P", "P", "P", "P", "P", "P", "In", "In", "In", "In", "In", "In", "P", "P", "P", "P", "P", "P", "Ga", "Ga", "Ga", "Ga", "Ga", "Ga", "P", "P", "P", "P", "P", "P", "In", "In", "In", "In", "In", "In", "P", "P", "P", "P", "P", "P", "Ga", "Ga", "Ga", "Ga", "Ga", "Ga", "P", "P", "P", "P", "P", "P", "In", "In", "In", "In", "In", "In", "P", "P", "P", "P", "P", "P", "Ga", "Ga", "Ga", "Ga", "Ga", "Ga", "P", "P", "P", "P", "P", "P", "In", "In", "In", "In", "In", "In", "P", "P", "P", "P", "P", "P", "Ga", "Ga", "Ga", "Ga", "Ga", "Ga", "P", "P", "P", "P", "P", "P", "Al", "Al", "Al", "Al", "Al", "Al", "Al", "Al", "Al", "Al", "Al", "Cu", "Cu", "Cu", "Cu", "Cu", "Cu", "Cu", "Cu", "Cu", "Cu", "Al", "Al", "Al", "Al", "Al", "Al", "Al", "Al", "Al", "Al", "Al", "Al", "Al", "Al", "Al", "Al", "Al", "Al", "Al", "Al", "Cu", "Cu", "Cu", "Cu", "Cu", "Cu", "Cu", "Cu", "Cu", "Cu", "Al", "Al", "Al", "Al", "Al", "Al", "Al", "Al", "Al", "Al", "Al", "Al", "Al", "Al", "Al"], "cartesian_positions_angstrom": [[-3.895, -10.85, -15.727], [-4.026, -1.096, -15.709], [-3.97, -5.978, -15.737], [-8.012, -8.332, -15.685], [-7.906, -3.627, -15.652], [-3.947, -8.353, -15.036], [-3.975, -3.607, -15.024], [-5.945, -2.371, -14.86], [-9.975, -9.58, -14.865], [-1.963, -4.805, -14.844], [-5.965, -11.985, -14.814], [-5.96, -7.164, -14.823], [-7.956, -1.196, -14.712], [-7.967, -10.742, -14.66], [-7.968, -5.992, -14.519], [-5.876, -9.617, -14.333], [-2.03, -2.351, -14.327], [-9.973, -11.974, -14.074], [-5.868, -4.789, -14.091], [-10.078, -7.164, -14.095], [-7.744, -8.074, -12.962], [-8.27, -3.989, -12.923], [-4.286, -11.49, -12.733], [-3.688, -0.483, -12.731], [-4.053, -3.164, -12.635], [-3.917, -8.791, -12.635], [-6.14, -4.008, -11.602], [-9.855, -7.984, -11.593], [-10.005, -11.991, -11.566], [-5.899, -8.02, -11.433], [-2.11, -3.977, -11.404], [-5.987, -11.999, -11.189], [-6.035, -1.97, -9.966], [-9.962, -10.016, -9.952], [-6.002, -5.975, -9.926], [-10.012, -6.024, -9.908], [-6.032, -9.937, -9.766], [-1.962, -2.049, -9.755], [-8.002, -5.999, -8.362], [-4.052, -2.012, -8.353], [-4.01, -6.0, -8.361], [-3.949, -9.979, -8.35], [-8.048, -9.983, -8.294], [-7.946, -2.013, -8.294], [-8.014, -7.981, -7.01], [-7.986, -4.015, -7.01], [-3.994, -7.992, -7.026], [-4.008, -4.002, -7.03], [-8.019, -12.013, -7.024], [0.024, 0.02, -7.025], [-10.009, -7.992, -5.713], [-1.999, -4.002, -5.732], [-6.0, -8.005, -5.728], [-5.992, -4.015, -5.712], [-10.0, -12.006, -5.709], [-5.998, -12.007, -5.741], [-10.005, -10.005, -4.164], [-2.001, -6.003, -4.164], [-6.003, -10.005, -4.164], [-6.003, -6.003, -4.164], [-6.003, -2.001, -4.164], [-2.001, -2.001, -4.164], [-8.004, -10.005, -2.616], [-8.004, -6.003, -2.616], [-4.002, -10.005, -2.616], [-4.002, -6.003, -2.616], [-4.002, -2.001, -2.616], [-8.004, -2.001, -2.616], [-8.004, -8.004, -1.308], [-8.004, -4.002, -1.308], [-4.002, -8.004, -1.308], [-4.002, -4.002, -1.308], [-8.004, -12.006, -1.308], [0.0, 0.0, -1.308], [-10.005, -8.004, 0.0], [-2.001, -4.002, 0.0], [-6.003, -8.004, 0.0], [-6.003, -4.002, 0.0], [-10.005, -12.006, 0.0], [-6.003, -12.006, 0.0], [-10.005, -10.005, 1.549], [-2.001, -6.003, 1.549], [-6.003, -10.005, 1.549], [-6.003, -6.003, 1.549], [-6.003, -2.001, 1.549], [-2.001, -2.001, 1.549], [-8.004, -10.005, 3.098], [-8.004, -6.003, 3.098], [-4.002, -10.005, 3.098], [-4.002, -6.003, 3.098], [-4.002, -2.001, 3.098], [-8.004, -2.001, 3.098], [-8.004, -8.004, 4.406], [-8.004, -4.002, 4.406], [-4.002, -8.004, 4.406], [-4.002, -4.002, 4.406], [-8.004, -12.006, 4.406], [0.0, 0.0, 4.406], [-10.003, -8.002, 5.718], [-1.999, -4.018, 5.711], [-6.004, -7.998, 5.71], [-6.004, -4.015, 5.718], [-10.005, -12.013, 5.719], [-6.003, -12.013, 5.708], [-6.006, -10.003, 7.241], [-2.001, -2.013, 7.245], [-6.005, -2.013, 7.263], [-10.009, -10.004, 7.261], [-6.015, -6.01, 7.278], [-9.999, -6.006, 7.278], [-3.992, -1.995, 8.803], [-4.017, -10.037, 8.802], [-4.005, -6.016, 8.821], [-7.996, -9.977, 8.808], [-8.015, -2.053, 8.814], [-8.008, -6.013, 8.868], [-8.01, -11.978, 10.077], [-7.997, -0.051, 10.081], [-4.01, -3.996, 10.103], [-4.0, -8.038, 10.1], [-8.018, -8.015, 10.172], [-7.999, -4.015, 10.181], [-6.0, -0.015, 11.382], [-2.001, -0.024, 11.427], [-5.973, -7.997, 11.484], [-2.04, -4.054, 11.491], [-10.045, -8.097, 11.482], [-5.967, -3.953, 11.489], [-5.845, -10.041, 12.762], [-2.192, -2.011, 12.77], [-5.778, -5.962, 12.816], [-2.232, -6.098, 12.819], [-5.822, -1.911, 12.867], [-10.163, -10.129, 12.88], [-4.018, -8.446, 14.303], [-3.994, -3.677, 14.318], [-8.029, -1.293, 14.301], [-7.986, -10.838, 14.314], [-8.013, -6.054, 14.358], [-4.006, -6.06, 14.556], [-4.003, -1.296, 14.575], [-4.001, -10.829, 14.593], [-8.02, -8.463, 15.006], [-8.002, -3.666, 15.048], [-6.008, -0.067, 14.948], [-10.016, -7.231, 15.086], [-6.004, -4.891, 15.09], [-1.998, -2.449, 15.13], [-6.008, -9.674, 15.122], [-1.997, -0.055, 15.732], [-5.972, -7.27, 15.775], [-2.045, -4.852, 15.808], [-5.974, -2.454, 15.774], [-10.045, -9.67, 15.782], [-7.392, -4.887, 17.188], [-3.376, -7.263, 17.154], [-7.36, -0.025, 17.08], [-7.418, -9.745, 17.153], [-3.391, -2.505, 17.132], [-8.593, -2.384, 17.177], [-4.636, -4.869, 17.16], [-4.615, -9.631, 17.133], [-8.625, -7.235, 17.165], [-4.65, -0.1, 17.07], [-2.005, -4.874, 18.505], [-6.004, -7.249, 18.467], [-1.997, -0.056, 18.43], [-10.022, -9.673, 18.484], [-6.006, -2.466, 18.472], [-2.0, -2.457, 19.295], [-6.007, -4.859, 19.325], [-6.0, -9.66, 19.289], [-10.014, -7.275, 19.321], [-6.012, -0.069, 19.282], [-8.004, -3.649, 19.366], [-4.012, -6.075, 19.353], [-4.008, -10.865, 19.326], [-8.008, -8.474, 19.302], [-4.005, -1.266, 19.277], [-8.015, -1.239, 20.129], [-4.001, -3.666, 20.108], [-4.011, -8.472, 20.156], [-8.007, -6.062, 20.117], [-8.002, -10.881, 20.082], [-1.36, -3.677, 21.513], [-5.377, -6.071, 21.529], [-5.355, -10.863, 21.508], [-9.4, -8.516, 21.448], [-5.398, -1.289, 21.446], [-2.617, -1.214, 21.433], [-6.641, -3.649, 21.535], [-6.616, -8.435, 21.457], [-2.644, -6.038, 21.51], [-10.66, -10.875, 21.506]]}, "structure_relaxed_in_r2scan": {"lattice_angstrom": [[-8.004, 0.0, 0.0], [-4.002, -12.006, 0.0], [-4.067, -4.847, 38.525]], "species": ["Al", "Al", "Al", "Al", "Al", "Cu", "Cu", "Cu", "Cu", "Cu", "Cu", "Cu", "Cu", "Cu", "Cu", "Al", "Al", "Al", "Al", "Al", "Al", "Al", "Al", "Al", "Al", "Al", "P", "P", "P", "P", "P", "P", "In", "In", "In", "In", "In", "In", "P", "P", "P", "P", "P", "P", "Ga", "Ga", "Ga", "Ga", "Ga", "Ga", "P", "P", "P", "P", "P", "P", "In", "In", "In", "In", "In", "In", "P", "P", "P", "P", "P", "P", "Ga", "Ga", "Ga", "Ga", "Ga", "Ga", "P", "P", "P", "P", "P", "P", "In", "In", "In", "In", "In", "In", "P", "P", "P", "P", "P", "P", "Ga", "Ga", "Ga", "Ga", "Ga", "Ga", "P", "P", "P", "P", "P", "P", "In", "In", "In", "In", "In", "In", "P", "P", "P", "P", "P", "P", "Ga", "Ga", "Ga", "Ga", "Ga", "Ga", "P", "P", "P", "P", "P", "P", "Al", "Al", "Al", "Al", "Al", "Al", "Al", "Al", "Al", "Al", "Al", "Cu", "Cu", "Cu", "Cu", "Cu", "Cu", "Cu", "Cu", "Cu", "Cu", "Al", "Al", "Al", "Al", "Al", "Al", "Al", "Al", "Al", "Al", "Al", "Al", "Al", "Al", "Al", "Al", "Al", "Al", "Al", "Al", "Cu", "Cu", "Cu", "Cu", "Cu", "Cu", "Cu", "Cu", "Cu", "Cu", "Al", "Al", "Al", "Al", "Al", "Al", "Al", "Al", "Al", "Al", "Al", "Al", "Al", "Al", "Al"], "cartesian_positions_angstrom": [[-3.917, -10.845, -15.72], [-4.007, -1.134, -15.718], [-3.976, -5.989, -15.763], [-8.007, -8.363, -15.701], [-7.917, -3.604, -15.667], [-3.957, -8.359, -15.067], [-3.975, -3.62, -15.057], [-5.943, -2.372, -14.846], [-9.983, -9.59, -14.865], [-1.959, -4.802, -14.877], [-5.968, -11.999, -14.818], [-5.969, -7.184, -14.838], [-7.96, -1.203, -14.72], [-7.974, -10.766, -14.718], [-7.972, -5.998, -14.578], [-5.881, -9.633, -14.315], [-2.048, -2.355, -14.287], [-9.975, -11.98, -14.061], [-5.877, -4.795, -14.142], [-10.079, -7.174, -14.133], [-7.74, -8.061, -12.989], [-8.266, -4.007, -12.96], [-4.288, -11.495, -12.725], [-3.681, -0.49, -12.727], [-4.074, -3.171, -12.653], [-3.908, -8.795, -12.659], [-6.157, -4.003, -11.605], [-9.841, -7.976, -11.601], [-9.999, -11.985, -11.549], [-5.897, -8.027, -11.438], [-2.107, -3.967, -11.422], [-5.99, -11.995, -11.175], [-6.053, -1.972, -9.968], [-9.95, -10.006, -9.956], [-6.003, -5.975, -9.938], [-10.005, -6.018, -9.921], [-6.037, -9.927, -9.767], [-1.96, -2.057, -9.763], [-8.0, -5.999, -8.359], [-4.056, -2.017, -8.355], [-4.007, -6.0, -8.365], [-3.946, -9.978, -8.35], [-8.048, -9.986, -8.282], [-7.95, -2.01, -8.285], [-8.015, -7.978, -7.01], [-7.987, -4.02, -7.011], [-3.993, -7.993, -7.032], [-4.01, -4.004, -7.036], [-8.02, -12.024, -7.028], [0.021, 0.024, -7.028], [-10.011, -7.99, -5.706], [-2.002, -4.001, -5.725], [-5.999, -8.003, -5.722], [-5.994, -4.014, -5.706], [-10.003, -12.005, -5.702], [-6.001, -12.005, -5.733], [-10.005, -10.005, -4.164], [-2.001, -6.003, -4.164], [-6.003, -10.005, -4.164], [-6.003, -6.003, -4.164], [-6.003, -2.001, -4.164], [-2.001, -2.001, -4.164], [-8.004, -10.005, -2.616], [-8.004, -6.003, -2.616], [-4.002, -10.005, -2.616], [-4.002, -6.003, -2.616], [-4.002, -2.001, -2.616], [-8.004, -2.001, -2.616], [-8.004, -8.004, -1.308], [-8.004, -4.002, -1.308], [-4.002, -8.004, -1.308], [-4.002, -4.002, -1.308], [-8.004, -12.006, -1.308], [0.0, 0.0, -1.308], [-10.005, -8.004, 0.0], [-2.001, -4.002, 0.0], [-6.003, -8.004, 0.0], [-6.003, -4.002, 0.0], [-10.005, -12.006, 0.0], [-6.003, -12.006, 0.0], [-10.005, -10.005, 1.549], [-2.001, -6.003, 1.549], [-6.003, -10.005, 1.549], [-6.003, -6.003, 1.549], [-6.003, -2.001, 1.549], [-2.001, -2.001, 1.549], [-8.004, -10.005, 3.098], [-8.004, -6.003, 3.098], [-4.002, -10.005, 3.098], [-4.002, -6.003, 3.098], [-4.002, -2.001, 3.098], [-8.004, -2.001, 3.098], [-8.004, -8.004, 4.406], [-8.004, -4.002, 4.406], [-4.002, -8.004, 4.406], [-4.002, -4.002, 4.406], [-8.004, -12.006, 4.406], [0.0, 0.0, 4.406], [-10.003, -8.0, 5.721], [-1.998, -4.021, 5.711], [-6.005, -7.998, 5.71], [-6.005, -4.021, 5.721], [-10.005, -12.015, 5.72], [-6.003, -12.015, 5.707], [-6.008, -10.006, 7.243], [-1.993, -2.018, 7.248], [-6.0, -2.019, 7.271], [-10.008, -10.006, 7.267], [-6.014, -6.017, 7.295], [-9.993, -6.005, 7.295], [-3.982, -2.004, 8.797], [-4.022, -10.041, 8.793], [-4.002, -6.021, 8.83], [-7.994, -9.977, 8.804], [-8.012, -2.064, 8.813], [-8.003, -6.018, 8.886], [-8.0, -11.983, 10.068], [-8.002, -0.057, 10.075], [-3.999, -3.998, 10.115], [-3.999, -8.052, 10.108], [-8.017, -8.027, 10.196], [-7.992, -4.017, 10.209], [-5.996, -0.017, 11.362], [-2.002, -0.027, 11.43], [-5.964, -7.992, 11.498], [-2.04, -4.066, 11.511], [-10.057, -8.112, 11.506], [-5.944, -3.938, 11.516], [-5.832, -10.044, 12.76], [-2.187, -2.018, 12.776], [-5.731, -5.959, 12.828], [-2.272, -6.112, 12.837], [-5.792, -1.877, 12.876], [-10.184, -10.167, 12.886], [-4.014, -8.435, 14.309], [-3.981, -3.681, 14.324], [-8.028, -1.308, 14.294], [-7.971, -10.832, 14.299], [-8.006, -6.061, 14.324], [-4.001, -6.058, 14.62], [-3.981, -1.286, 14.615], [-4.01, -10.831, 14.591], [-8.008, -8.452, 15.032], [-8.006, -3.679, 15.061], [-6.007, -0.069, 14.917], [-10.006, -7.244, 15.089], [-6.007, -4.876, 15.081], [-1.988, -2.463, 15.137], [-6.003, -9.654, 15.118], [-1.983, -0.049, 15.73], [-5.978, -7.25, 15.779], [-2.025, -4.878, 15.824], [-5.973, -2.454, 15.762], [-10.034, -9.682, 15.766], [-7.377, -4.901, 17.206], [-3.39, -7.265, 17.158], [-7.356, -0.053, 17.083], [-7.41, -9.734, 17.153], [-3.401, -2.499, 17.127], [-8.602, -2.398, 17.188], [-4.638, -4.85, 17.156], [-4.606, -9.643, 17.123], [-8.638, -7.217, 17.183], [-4.655, -0.081, 17.061], [-1.991, -4.87, 18.512], [-6.02, -7.231, 18.456], [-1.994, -0.05, 18.416], [-10.025, -9.661, 18.455], [-6.019, -2.453, 18.441], [-2.008, -2.446, 19.28], [-6.006, -4.843, 19.318], [-6.004, -9.642, 19.273], [-10.018, -7.266, 19.313], [-6.012, -0.061, 19.266], [-8.004, -3.632, 19.382], [-4.016, -6.065, 19.367], [-4.012, -10.849, 19.327], [-8.014, -8.471, 19.299], [-4.011, -1.261, 19.268], [-8.024, -1.227, 20.117], [-4.004, -3.654, 20.119], [-4.007, -8.468, 20.152], [-8.004, -6.056, 20.112], [-8.002, -10.872, 20.072], [-1.385, -3.658, 21.51], [-5.393, -6.057, 21.527], [-5.38, -10.846, 21.491], [-9.42, -8.506, 21.443], [-5.412, -1.291, 21.424], [-2.631, -1.196, 21.419], [-6.645, -3.632, 21.535], [-6.635, -8.406, 21.442], [-2.651, -6.018, 21.509], [-10.663, -10.851, 21.487]]}}, {"contact_face": "(101)", "contact_strains_percent": [4.2, 0.1], "area_angstrom2": 96.1, "formula": "Al64Cu29Ga24In24P54", "electron_barrier_eV": 0.73, "hole_barrier_eV": 1.01, "interface_energy_J_per_m2": 0.75, "k_mesh": [4, 2, 1], "largest_force_eV_per_angstrom": 0.117, "relaxation_settled": true, "thickest_mixed_layer_angstrom": 0.0, "contact_atoms": 93, "contact_atoms_over_3.6_angstrom_from_the_semiconductors": 69, "structure_from_the_learned_potential": {"lattice_angstrom": [[8.004, 0.0, 0.0], [0.0, 12.006, 0.0], [-3.274, -2.187, 39.361]], "species": ["Al", "Al", "Al", "Al", "Cu", "Cu", "Cu", "Al", "Al", "Al", "Cu", "Al", "Al", "Al", "Al", "Cu", "Cu", "Al", "Cu", "Al", "Al", "Al", "Al", "P", "P", "P", "P", "P", "P", "In", "In", "In", "In", "In", "In", "P", "P", "P", "P", "P", "P", "Ga", "Ga", "Ga", "Ga", "Ga", "Ga", "P", "P", "P", "P", "P", "P", "In", "In", "In", "In", "In", "In", "P", "P", "P", "P", "P", "P", "Ga", "Ga", "Ga", "Ga", "Ga", "Ga", "P", "P", "P", "P", "P", "P", "In", "In", "In", "In", "In", "In", "P", "P", "P", "P", "P", "P", "Ga", "Ga", "Ga", "Ga", "Ga", "Ga", "P", "P", "P", "P", "P", "P", "In", "In", "In", "In", "In", "In", "P", "P", "P", "P", "P", "P", "Ga", "Ga", "Ga", "Ga", "Ga", "Ga", "P", "P", "P", "P", "P", "P", "Al", "Al", "Al", "Al", "Al", "Al", "Cu", "Cu", "Al", "Al", "Al", "Al", "Al", "Al", "Cu", "Cu", "Cu", "Cu", "Al", "Al", "Al", "Al", "Al", "Al", "Al", "Al", "Cu", "Cu", "Cu", "Cu", "Al", "Al", "Al", "Al", "Al", "Al", "Al", "Al", "Cu", "Cu", "Cu", "Cu", "Al", "Al", "Al", "Al", "Al", "Al", "Al", "Al", "Cu", "Cu", "Cu", "Cu", "Al", "Al", "Al", "Al", "Al", "Al", "Al", "Al", "Cu", "Cu", "Cu", "Cu", "Al", "Al", "Al", "Al"], "cartesian_positions_angstrom": [[3.042, 3.035, -15.572], [7.029, 11.953, -15.416], [2.966, 8.942, -15.291], [6.946, 5.993, -15.027], [0.497, 3.985, -15.094], [4.634, 0.865, -15.06], [4.557, 6.937, -14.853], [6.076, 3.035, -14.901], [2.32, 11.695, -14.851], [6.19, 8.925, -14.68], [0.534, 9.866, -14.717], [2.004, 6.0, -14.559], [0.627, 1.798, -14.03], [4.437, 4.776, -13.57], [4.732, 10.909, -13.458], [2.251, 3.703, -13.396], [6.269, 1.196, -13.288], [0.334, 7.868, -13.114], [2.39, 10.002, -13.001], [3.299, 1.502, -13.08], [4.242, 8.146, -12.778], [0.136, 11.479, -12.768], [7.795, 4.334, -12.755], [5.754, 4.074, -11.598], [2.176, 8.069, -11.488], [6.297, 7.934, -11.545], [6.072, 11.736, -11.5], [2.087, 0.064, -11.461], [1.666, 4.092, -11.289], [5.871, 1.942, -10.068], [6.033, 5.976, -9.918], [2.166, 10.051, -9.834], [6.147, 9.809, -9.832], [2.022, 6.087, -9.828], [1.802, 2.036, -9.809], [3.928, 1.998, -8.406], [7.801, 1.997, -8.338], [0.119, 10.017, -8.309], [4.046, 6.028, -8.336], [7.998, 6.033, -8.316], [4.135, 9.992, -8.296], [-0.028, 0.017, -7.015], [-0.04, 4.012, -7.027], [0.041, 8.013, -6.996], [4.014, 12.034, -7.037], [3.987, 3.998, -7.055], [4.046, 7.997, -6.991], [5.991, -0.0, -5.712], [5.972, 4.004, -5.725], [6.042, 8.008, -5.706], [2.001, 12.012, -5.741], [1.984, 3.992, -5.745], [2.038, 8.001, -5.709], [6.003, 10.005, -4.164], [6.003, 2.001, -4.164], [6.003, 6.003, -4.164], [2.001, 10.005, -4.164], [2.001, 2.001, -4.164], [2.001, 6.003, -4.164], [8.004, 10.005, -2.616], [0.0, 2.001, -2.616], [0.0, 6.003, -2.616], [4.002, 10.005, -2.616], [4.002, 2.001, -2.616], [4.002, 6.003, -2.616], [0.0, 0.0, -1.308], [0.0, 4.002, -1.308], [0.0, 8.004, -1.308], [4.002, 12.006, -1.308], [4.002, 4.002, -1.308], [4.002, 8.004, -1.308], [6.003, 0.0, 0.0], [6.003, 4.002, 0.0], [6.003, 8.004, 0.0], [2.001, 12.006, 0.0], [2.001, 4.002, 0.0], [2.001, 8.004, 0.0], [6.003, 10.005, 1.549], [6.003, 2.001, 1.549], [6.003, 6.003, 1.549], [2.001, 10.005, 1.549], [2.001, 2.001, 1.549], [2.001, 6.003, 1.549], [8.004, 10.005, 3.098], [0.0, 2.001, 3.098], [0.0, 6.003, 3.098], [4.002, 10.005, 3.098], [4.002, 2.001, 3.098], [4.002, 6.003, 3.098], [0.0, 0.0, 4.406], [0.0, 4.002, 4.406], [0.0, 8.004, 4.406], [4.002, 12.006, 4.406], [4.002, 4.002, 4.406], [4.002, 8.004, 4.406], [6.001, -0.003, 5.712], [6.008, 3.988, 5.723], [5.998, 8.019, 5.698], [2.006, 12.023, 5.706], [1.999, 3.983, 5.73], [2.005, 7.978, 5.719], [5.984, 6.022, 7.222], [2.008, 10.011, 7.211], [5.952, 10.006, 7.26], [6.048, 1.984, 7.274], [1.974, 5.978, 7.282], [2.034, 1.991, 7.3], [8.004, 9.999, 8.736], [4.011, 5.964, 8.805], [7.944, 6.024, 8.826], [3.952, 10.018, 8.826], [4.062, 1.989, 8.855], [0.03, 1.944, 8.859], [3.855, 7.964, 10.057], [0.049, 3.998, 10.077], [7.905, 8.07, 10.081], [4.144, 3.987, 10.156], [0.034, 11.892, 10.147], [4.058, 0.01, 10.184], [2.075, 4.231, 11.284], [5.838, 8.199, 11.337], [2.031, 11.904, 11.468], [1.907, 8.061, 11.509], [6.06, 11.818, 11.506], [6.142, 3.78, 11.584], [6.526, 1.698, 12.808], [1.616, 6.06, 12.793], [2.367, 10.015, 12.896], [5.471, 9.969, 13.009], [6.516, 7.034, 13.198], [1.402, 3.153, 13.193], [3.726, 7.877, 13.189], [7.451, 4.853, 13.304], [1.332, 0.666, 13.65], [5.091, 3.972, 13.867], [3.504, 5.898, 14.744], [3.85, 11.609, 14.751], [7.383, 9.15, 14.806], [7.421, 3.006, 15.027], [5.284, 1.681, 14.993], [1.307, 10.708, 15.046], [1.215, 4.787, 15.061], [5.212, 7.767, 15.141], [6.927, 11.773, 15.319], [2.928, 2.607, 15.317], [2.854, 8.703, 15.463], [6.792, 5.684, 15.601], [5.296, 9.791, 16.633], [1.296, 6.784, 16.598], [5.219, 3.635, 16.705], [1.349, 0.758, 16.602], [6.913, 1.692, 16.983], [2.928, 10.746, 16.941], [6.889, 7.777, 16.938], [2.872, 4.709, 16.9], [4.518, 0.772, 17.281], [0.552, 9.768, 17.291], [4.463, 6.745, 17.3], [0.51, 3.833, 17.393], [6.936, 11.655, 18.426], [2.911, 8.684, 18.455], [6.87, 5.731, 18.497], [2.907, 2.677, 18.403], [0.516, 1.724, 18.797], [4.512, 10.716, 18.806], [0.492, 7.712, 18.8], [4.487, 4.716, 18.806], [6.143, 2.704, 19.191], [2.112, 11.693, 19.143], [6.092, 8.668, 19.168], [2.106, 5.7, 19.134], [0.528, 9.761, 20.268], [4.503, 6.761, 20.325], [0.495, 3.816, 20.312], [4.506, 0.805, 20.21], [2.085, 1.768, 20.624], [6.128, 10.721, 20.624], [2.104, 7.726, 20.665], [6.093, 4.763, 20.697], [7.685, 0.776, 20.965], [3.729, 9.736, 21.008], [7.713, 6.757, 21.04], [3.652, 3.839, 20.989], [2.116, 11.666, 22.043], [6.084, 8.63, 22.131], [2.079, 5.691, 22.211], [6.093, 2.718, 22.125], [3.712, 1.788, 22.397], [7.733, 10.712, 22.456], [3.747, 7.698, 22.544], [7.677, 4.713, 22.593], [1.409, 2.835, 22.835], [5.245, 11.748, 22.669], [1.294, 8.614, 22.848], [5.261, 5.673, 22.97]]}, "structure_relaxed_in_r2scan": {"lattice_angstrom": [[8.004, 0.0, 0.0], [0.0, 12.006, 0.0], [-3.36, -2.153, 39.4]], "species": ["Al", "Al", "Al", "Al", "Cu", "Cu", "Cu", "Al", "Al", "Al", "Cu", "Al", "Al", "Al", "Al", "Cu", "Cu", "Al", "Cu", "Al", "Al", "Al", "Al", "P", "P", "P", "P", "P", "P", "In", "In", "In", "In", "In", "In", "P", "P", "P", "P", "P", "P", "Ga", "Ga", "Ga", "Ga", "Ga", "Ga", "P", "P", "P", "P", "P", "P", "In", "In", "In", "In", "In", "In", "P", "P", "P", "P", "P", "P", "Ga", "Ga", "Ga", "Ga", "Ga", "Ga", "P", "P", "P", "P", "P", "P", "In", "In", "In", "In", "In", "In", "P", "P", "P", "P", "P", "P", "Ga", "Ga", "Ga", "Ga", "Ga", "Ga", "P", "P", "P", "P", "P", "P", "In", "In", "In", "In", "In", "In", "P", "P", "P", "P", "P", "P", "Ga", "Ga", "Ga", "Ga", "Ga", "Ga", "P", "P", "P", "P", "P", "P", "Al", "Al", "Al", "Al", "Al", "Al", "Cu", "Cu", "Al", "Al", "Al", "Al", "Al", "Al", "Cu", "Cu", "Cu", "Cu", "Al", "Al", "Al", "Al", "Al", "Al", "Al", "Al", "Cu", "Cu", "Cu", "Cu", "Al", "Al", "Al", "Al", "Al", "Al", "Al", "Al", "Cu", "Cu", "Cu", "Cu", "Al", "Al", "Al", "Al", "Al", "Al", "Al", "Al", "Cu", "Cu", "Cu", "Cu", "Al", "Al", "Al", "Al", "Al", "Al", "Al", "Al", "Cu", "Cu", "Cu", "Cu", "Al", "Al", "Al", "Al"], "cartesian_positions_angstrom": [[3.094, 3.019, -15.543], [7.029, 11.922, -15.451], [2.98, 8.926, -15.3], [6.957, 5.968, -15.041], [0.539, 3.982, -15.128], [4.629, 0.875, -15.085], [4.561, 6.926, -14.868], [6.113, 3.025, -14.916], [2.286, 11.689, -14.912], [6.17, 8.931, -14.73], [0.526, 9.865, -14.743], [2.052, 5.986, -14.606], [0.631, 1.808, -14.067], [4.486, 4.763, -13.603], [4.721, 10.915, -13.496], [2.269, 3.711, -13.387], [6.304, 1.147, -13.348], [0.277, 7.849, -13.11], [2.377, 10.004, -13.015], [3.216, 1.45, -13.118], [4.251, 8.157, -12.79], [0.144, 11.496, -12.769], [7.797, 4.436, -12.771], [5.77, 4.07, -11.607], [2.168, 8.046, -11.526], [6.277, 7.957, -11.519], [6.06, 11.776, -11.51], [2.066, 0.062, -11.427], [1.633, 4.082, -11.295], [5.876, 1.962, -10.065], [6.026, 5.979, -9.925], [2.155, 10.017, -9.843], [6.137, 9.833, -9.842], [2.033, 6.077, -9.843], [1.797, 2.042, -9.799], [3.93, 2.004, -8.4], [7.796, 2.001, -8.327], [0.114, 10.016, -8.311], [4.045, 6.03, -8.328], [8.002, 6.029, -8.322], [4.125, 9.996, -8.298], [-0.028, 0.013, -7.016], [-0.041, 4.016, -7.03], [0.035, 8.008, -7.007], [4.008, 12.034, -7.04], [3.984, 4.0, -7.056], [4.043, 8.0, -6.994], [5.988, -0.001, -5.704], [5.97, 4.006, -5.715], [6.04, 8.008, -5.699], [1.997, 12.014, -5.73], [1.98, 3.995, -5.734], [2.033, 8.002, -5.704], [6.003, 10.005, -4.164], [6.003, 2.001, -4.164], [6.003, 6.003, -4.164], [2.001, 10.005, -4.164], [2.001, 2.001, -4.164], [2.001, 6.003, -4.164], [8.004, 10.005, -2.616], [0.0, 2.001, -2.616], [0.0, 6.003, -2.616], [4.002, 10.005, -2.616], [4.002, 2.001, -2.616], [4.002, 6.003, -2.616], [0.0, 0.0, -1.308], [0.0, 4.002, -1.308], [0.0, 8.004, -1.308], [4.002, 12.006, -1.308], [4.002, 4.002, -1.308], [4.002, 8.004, -1.308], [6.003, 0.0, 0.0], [6.003, 4.002, 0.0], [6.003, 8.004, 0.0], [2.001, 12.006, 0.0], [2.001, 4.002, 0.0], [2.001, 8.004, 0.0], [6.003, 10.005, 1.549], [6.003, 2.001, 1.549], [6.003, 6.003, 1.549], [2.001, 10.005, 1.549], [2.001, 2.001, 1.549], [2.001, 6.003, 1.549], [8.004, 10.005, 3.098], [0.0, 2.001, 3.098], [0.0, 6.003, 3.098], [4.002, 10.005, 3.098], [4.002, 2.001, 3.098], [4.002, 6.003, 3.098], [0.0, 0.0, 4.406], [0.0, 4.002, 4.406], [0.0, 8.004, 4.406], [4.002, 12.006, 4.406], [4.002, 4.002, 4.406], [4.002, 8.004, 4.406], [6.002, -0.003, 5.709], [6.009, 3.99, 5.718], [5.999, 8.02, 5.696], [2.009, 12.023, 5.704], [1.999, 3.979, 5.726], [2.006, 7.98, 5.717], [6.001, 6.021, 7.225], [2.021, 10.011, 7.219], [5.96, 10.006, 7.264], [6.056, 1.983, 7.275], [1.985, 5.974, 7.282], [2.042, 1.986, 7.308], [8.013, 9.993, 8.73], [4.026, 5.962, 8.79], [7.964, 6.017, 8.818], [3.967, 10.024, 8.825], [4.073, 1.989, 8.847], [0.036, 1.928, 8.853], [3.882, 7.963, 10.048], [0.063, 3.983, 10.07], [7.921, 8.06, 10.081], [4.172, 3.986, 10.15], [0.027, 11.882, 10.153], [4.053, 0.014, 10.193], [2.098, 4.25, 11.258], [5.867, 8.177, 11.341], [2.022, 11.898, 11.472], [1.943, 8.071, 11.5], [6.052, 11.795, 11.516], [6.171, 3.779, 11.58], [6.41, 1.699, 12.807], [1.63, 6.063, 12.795], [2.371, 10.024, 12.912], [5.443, 9.922, 13.01], [6.531, 7.019, 13.219], [1.563, 3.213, 13.226], [3.662, 7.842, 13.237], [7.495, 4.843, 13.337], [1.399, 0.696, 13.684], [5.179, 3.974, 13.908], [3.539, 5.824, 14.765], [3.849, 11.65, 14.768], [7.416, 9.134, 14.808], [7.546, 2.866, 14.961], [5.301, 1.703, 15.025], [1.315, 10.709, 15.044], [1.235, 4.787, 15.085], [5.209, 7.759, 15.134], [6.953, 11.775, 15.385], [2.954, 2.617, 15.4], [2.851, 8.705, 15.499], [6.8, 5.671, 15.592], [5.315, 9.802, 16.621], [1.281, 6.792, 16.599], [5.262, 3.699, 16.704], [1.375, 0.765, 16.626], [6.897, 1.731, 16.998], [2.931, 10.744, 16.955], [6.87, 7.781, 16.928], [2.865, 4.728, 16.937], [4.49, 0.784, 17.276], [0.518, 9.778, 17.27], [4.451, 6.744, 17.29], [0.5, 3.828, 17.385], [6.945, 11.669, 18.43], [2.886, 8.693, 18.473], [6.863, 5.733, 18.501], [2.897, 2.702, 18.436], [0.511, 1.73, 18.806], [4.51, 10.718, 18.804], [0.473, 7.727, 18.786], [4.475, 4.728, 18.823], [6.106, 2.705, 19.202], [2.099, 11.7, 19.154], [6.076, 8.666, 19.168], [2.091, 5.721, 19.148], [0.511, 9.765, 20.289], [4.486, 6.775, 20.342], [0.482, 3.819, 20.331], [4.486, 0.806, 20.244], [2.057, 1.776, 20.645], [6.1, 10.738, 20.625], [2.068, 7.749, 20.673], [6.061, 4.776, 20.7], [7.656, 0.777, 20.948], [3.697, 9.734, 20.992], [7.675, 6.78, 21.014], [3.635, 3.844, 21.001], [2.085, 11.687, 22.07], [6.049, 8.626, 22.128], [2.052, 5.696, 22.223], [6.061, 2.745, 22.144], [3.679, 1.795, 22.414], [7.696, 10.742, 22.458], [3.71, 7.703, 22.547], [7.648, 4.733, 22.578], [1.341, 2.836, 22.851], [5.209, 11.746, 22.689], [1.216, 8.614, 22.877], [5.174, 5.649, 23.009]]}}, {"contact_face": "(001)", "contact_strains_percent": [-5.6, -5.7], "area_angstrom2": 64.1, "formula": "Al44Cu20Ga16In16P36", "electron_barrier_eV": 0.31, "hole_barrier_eV": 1.42, "interface_energy_J_per_m2": 0.38, "k_mesh": [4, 4, 1], "largest_force_eV_per_angstrom": 0.075, "relaxation_settled": true, "thickest_mixed_layer_angstrom": 0.0, "contact_atoms": 64, "contact_atoms_over_3.6_angstrom_from_the_semiconductors": 52, "structure_from_the_learned_potential": {"lattice_angstrom": [[8.004, 0.0, 0.0], [0.0, 8.004, 0.0], [-0.009, 3.968, 39.244]], "species": ["Al", "Al", "Al", "Al", "Al", "Al", "Al", "Al", "Cu", "Cu", "Cu", "Cu", "Al", "Al", "Al", "Al", "Al", "Al", "P", "P", "P", "P", "In", "In", "In", "In", "P", "P", "P", "P", "Ga", "Ga", "Ga", "Ga", "P", "P", "P", "P", "In", "In", "In", "In", "P", "P", "P", "P", "Ga", "Ga", "Ga", "Ga", "P", "P", "P", "P", "In", "In", "In", "In", "P", "P", "P", "P", "Ga", "Ga", "Ga", "Ga", "P", "P", "P", "P", "In", "In", "In", "In", "P", "P", "P", "P", "Ga", "Ga", "Ga", "Ga", "P", "P", "P", "P", "Al", "Al", "Al", "Al", "Al", "Al", "Cu", "Cu", "Cu", "Cu", "Al", "Al", "Al", "Al", "Al", "Al", "Al", "Al", "Cu", "Cu", "Cu", "Cu", "Al", "Al", "Al", "Al", "Al", "Al", "Al", "Al", "Cu", "Cu", "Cu", "Cu", "Al", "Al", "Al", "Al", "Al", "Al", "Al", "Al", "Cu", "Cu", "Cu", "Cu"], "cartesian_positions_angstrom": [[2.008, 5.396, -15.825], [2.009, 2.63, -15.821], [0.59, 0.011, -15.701], [3.419, 0.013, -15.701], [4.618, 4.013, -15.704], [7.403, 4.014, -15.7], [6.01, 1.459, -15.628], [6.01, 6.574, -15.623], [3.998, 5.997, -14.379], [0.017, 2.027, -14.377], [0.018, 5.995, -14.376], [4.0, 2.028, -14.378], [2.009, 6.027, -13.122], [2.009, 1.984, -13.125], [7.863, 0.012, -12.989], [4.158, 0.011, -12.99], [7.877, 4.012, -12.95], [4.143, 4.014, -12.954], [2.008, 8.008, -11.562], [2.009, 4.004, -11.558], [6.011, 8.01, -11.503], [6.009, 4.009, -11.476], [6.005, 6.015, -9.952], [6.005, 2.005, -9.953], [2.003, 6.012, -9.802], [2.003, 2.005, -9.802], [4.048, 2.006, -8.348], [7.962, 6.011, -8.347], [4.048, 6.012, -8.348], [7.961, 2.006, -8.348], [-0.004, 0.008, -7.022], [-0.005, 4.01, -7.025], [4.012, 8.012, -7.021], [4.013, 4.01, -7.025], [6.007, -0.0, -5.724], [6.007, 4.001, -5.725], [2.004, 8.003, -5.74], [2.005, 4.002, -5.743], [6.003, 6.003, -4.164], [6.003, 2.001, -4.164], [2.001, 6.003, -4.164], [2.001, 2.001, -4.164], [8.004, 6.003, -2.616], [0.0, 2.001, -2.616], [4.002, 6.003, -2.616], [4.002, 2.001, -2.616], [0.0, 0.0, -1.308], [0.0, 4.002, -1.308], [4.002, 8.004, -1.308], [4.002, 4.002, -1.308], [6.003, 0.0, 0.0], [6.003, 4.002, 0.0], [2.001, 8.004, 0.0], [2.001, 4.002, 0.0], [6.003, 6.003, 1.549], [6.003, 2.001, 1.549], [2.001, 6.003, 1.549], [2.001, 2.001, 1.549], [8.004, 6.003, 3.098], [0.0, 2.001, 3.098], [4.002, 6.003, 3.098], [4.002, 2.001, 3.098], [0.0, 0.0, 4.406], [0.0, 4.002, 4.406], [4.002, 8.004, 4.406], [4.002, 4.002, 4.406], [6.004, -0.005, 5.715], [6.004, 3.998, 5.726], [2.002, 7.999, 5.713], [2.002, 3.998, 5.721], [1.998, 1.994, 7.248], [1.997, 6.003, 7.249], [5.999, 6.004, 7.254], [6.0, 1.992, 7.254], [3.996, 1.961, 8.822], [3.996, 6.021, 8.823], [8.003, 6.021, 8.822], [0.001, 1.96, 8.823], [3.993, 3.991, 10.021], [8.0, 3.99, 10.021], [4.001, 7.994, 10.174], [8.004, 7.993, 10.174], [6.004, 7.984, 11.459], [2.002, 7.981, 11.48], [1.994, 3.979, 11.512], [5.995, 3.982, 11.509], [5.997, 1.857, 12.923], [5.999, 6.103, 12.922], [1.999, 6.111, 12.954], [1.996, 1.844, 12.956], [0.011, 3.976, 13.084], [3.98, 3.977, 13.088], [7.985, 5.961, 14.348], [7.984, 1.994, 14.35], [4.014, 5.961, 14.351], [4.013, 1.996, 14.352], [3.455, 7.983, 15.6], [0.544, 7.981, 15.599], [6.0, 1.373, 15.67], [6.001, 6.583, 15.668], [1.998, 5.406, 15.675], [1.998, 2.561, 15.677], [7.389, 3.98, 15.798], [4.617, 3.978, 15.801], [8.014, 1.964, 16.984], [3.984, 5.994, 16.983], [3.984, 1.965, 16.986], [8.015, 5.996, 16.985], [4.631, 7.982, 18.294], [0.648, 3.98, 18.334], [1.998, 1.333, 18.315], [6.001, 5.345, 18.298], [7.369, 7.984, 18.295], [3.347, 3.981, 18.336], [1.999, 6.634, 18.315], [6.001, 2.62, 18.3], [4.005, 1.972, 19.61], [7.994, 5.988, 19.61], [7.994, 1.972, 19.612], [4.006, 5.988, 19.611], [0.64, 7.982, 20.923], [4.651, 3.98, 20.906], [6.001, 1.349, 20.932], [1.999, 5.33, 20.888], [3.361, 7.983, 20.926], [7.354, 3.981, 20.91], [6.001, 6.616, 20.932], [1.999, 2.634, 20.891], [7.987, 1.992, 22.236], [4.011, 5.963, 22.234], [4.013, 1.995, 22.237], [7.989, 5.966, 22.236]]}, "structure_relaxed_in_r2scan": {"lattice_angstrom": [[8.004, 0.0, 0.0], [0.0, 8.004, 0.0], [-0.008, 3.973, 39.235]], "species": ["Al", "Al", "Al", "Al", "Al", "Al", "Al", "Al", "Cu", "Cu", "Cu", "Cu", "Al", "Al", "Al", "Al", "Al", "Al", "P", "P", "P", "P", "In", "In", "In", "In", "P", "P", "P", "P", "Ga", "Ga", "Ga", "Ga", "P", "P", "P", "P", "In", "In", "In", "In", "P", "P", "P", "P", "Ga", "Ga", "Ga", "Ga", "P", "P", "P", "P", "In", "In", "In", "In", "P", "P", "P", "P", "Ga", "Ga", "Ga", "Ga", "P", "P", "P", "P", "In", "In", "In", "In", "P", "P", "P", "P", "Ga", "Ga", "Ga", "Ga", "P", "P", "P", "P", "Al", "Al", "Al", "Al", "Al", "Al", "Cu", "Cu", "Cu", "Cu", "Al", "Al", "Al", "Al", "Al", "Al", "Al", "Al", "Cu", "Cu", "Cu", "Cu", "Al", "Al", "Al", "Al", "Al", "Al", "Al", "Al", "Cu", "Cu", "Cu", "Cu", "Al", "Al", "Al", "Al", "Al", "Al", "Al", "Al", "Cu", "Cu", "Cu", "Cu"], "cartesian_positions_angstrom": [[2.007, 5.372, -15.865], [2.007, 2.657, -15.864], [0.638, 0.01, -15.704], [3.376, 0.01, -15.704], [4.636, 4.012, -15.728], [7.383, 4.012, -15.727], [6.009, 1.432, -15.636], [6.009, 6.594, -15.638], [3.991, 5.989, -14.424], [0.024, 2.036, -14.424], [0.024, 5.989, -14.423], [3.99, 2.036, -14.425], [2.007, 6.07, -13.196], [2.007, 1.951, -13.197], [7.856, 0.01, -13.045], [4.163, 0.01, -13.046], [7.907, 4.011, -12.987], [4.11, 4.011, -12.988], [2.007, 8.012, -11.557], [2.006, 4.01, -11.536], [6.008, 8.012, -11.521], [6.008, 4.009, -11.512], [6.006, 6.009, -9.982], [6.006, 2.009, -9.981], [2.004, 6.013, -9.796], [2.003, 2.004, -9.796], [4.056, 2.004, -8.33], [7.955, 6.008, -8.33], [4.056, 6.008, -8.331], [7.955, 2.004, -8.33], [-0.01, 0.004, -7.022], [-0.01, 4.006, -7.022], [4.016, 8.008, -7.022], [4.017, 4.006, -7.023], [6.005, 0.001, -5.704], [6.005, 4.003, -5.702], [2.003, 8.005, -5.721], [2.003, 4.003, -5.723], [6.003, 6.003, -4.164], [6.003, 2.001, -4.164], [2.001, 6.003, -4.164], [2.001, 2.001, -4.164], [8.004, 6.003, -2.616], [0.0, 2.001, -2.616], [4.002, 6.003, -2.616], [4.002, 2.001, -2.616], [0.0, 0.0, -1.308], [0.0, 4.002, -1.308], [4.002, 8.004, -1.308], [4.002, 4.002, -1.308], [6.003, 0.0, 0.0], [6.003, 4.002, 0.0], [2.001, 8.004, 0.0], [2.001, 4.002, 0.0], [6.003, 6.003, 1.549], [6.003, 2.001, 1.549], [2.001, 6.003, 1.549], [2.001, 2.001, 1.549], [8.004, 6.003, 3.098], [0.0, 2.001, 3.098], [4.002, 6.003, 3.098], [4.002, 2.001, 3.098], [0.0, 0.0, 4.406], [0.0, 4.002, 4.406], [4.002, 8.004, 4.406], [4.002, 4.002, 4.406], [6.003, -0.005, 5.703], [6.003, 3.996, 5.718], [2.001, 7.999, 5.705], [2.001, 3.996, 5.716], [2.0, 1.988, 7.262], [2.0, 6.003, 7.261], [6.002, 6.004, 7.262], [6.002, 1.986, 7.263], [4.0, 1.956, 8.81], [4.0, 6.024, 8.809], [8.004, 6.024, 8.809], [-0.0, 1.956, 8.81], [4.001, 3.989, 10.035], [8.001, 3.989, 10.035], [4.005, 7.99, 10.194], [7.999, 7.99, 10.194], [6.002, 7.987, 11.493], [2.0, 7.988, 11.497], [2.0, 3.987, 11.525], [6.002, 3.985, 11.505], [6.0, 1.895, 12.962], [6.001, 6.071, 12.96], [1.999, 6.127, 13.016], [1.999, 1.842, 13.018], [0.066, 3.982, 13.187], [3.93, 3.983, 13.188], [7.978, 5.968, 14.399], [7.977, 1.997, 14.4], [4.024, 5.968, 14.399], [4.024, 1.999, 14.4], [3.418, 7.986, 15.615], [0.58, 7.985, 15.616], [6.001, 1.359, 15.698], [6.001, 6.608, 15.696], [1.999, 5.358, 15.676], [1.998, 2.61, 15.679], [7.357, 3.982, 15.851], [4.646, 3.983, 15.851], [8.027, 1.958, 17.008], [3.976, 6.006, 17.007], [3.974, 1.959, 17.008], [8.026, 6.006, 17.007], [4.656, 7.984, 18.335], [0.662, 3.982, 18.352], [1.999, 1.3, 18.38], [6.001, 5.312, 18.336], [7.346, 7.984, 18.337], [3.338, 3.983, 18.352], [1.999, 6.659, 18.378], [6.001, 2.651, 18.335], [4.005, 1.977, 19.609], [7.997, 5.988, 19.609], [7.997, 1.977, 19.609], [4.005, 5.988, 19.609], [0.67, 7.984, 20.879], [4.677, 3.982, 20.836], [6.001, 1.321, 20.883], [1.999, 5.316, 20.865], [3.327, 7.984, 20.879], [7.324, 3.982, 20.835], [6.001, 6.641, 20.885], [1.999, 2.649, 20.865], [7.98, 2.007, 22.207], [4.022, 5.958, 22.208], [4.022, 2.007, 22.207], [7.981, 5.958, 22.208]]}}], "notes_on_the_results": {"notes": ["in cells 1, 2, 3 and 4 the two interfaces together are rich in the semiconductor's anions, as the search could choose among a face's endings and add atoms; a real contact with fewer to draw on could have another barrier", "the search could add or remove atoms at the chemical potentials given, as if from a reservoir, and the interface energy includes what that gained; had the two crystals been their only source, with pure elements left over or the alloy's proportions shifted, the same cells would give 0.72 J/m², or less if those elements reacted in turn", "along (001) this ordered alloy is a stack of pure planes, and the search tried only three of each face's four endings, so which parent compound's layer meets the contact, and a surplus of up to a plane, may come from that limit or from only a slight preference"]}, "run_times": ["structure search with the learned potential PET-MAD, 6 runs (132 to 196 atoms): 563 to 1,701 s each on 16 vCPUs (AMD EPYC).", "r²SCAN relaxation in our DFT code, 4 runs (132 to 196 atoms): 184 to 320 s each on 16 vCPUs (AMD EPYC, Intel Xeon).", "r²SCAN single point in our DFT code (196 atoms): 905 s on 16 vCPUs (AMD EPYC).", "r²SCAN single point in our DFT code, 3 runs (132 to 195 atoms): 150 to 261 s each on 16 vCPUs (AMD EPYC)."]}